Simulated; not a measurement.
{"step": "WO2F2* → WOF2* + O*", "face": "tetragonal WSi₂(112)", "about": "Part of a network of reactions for the thermal atomic layer deposition of WSi2 on itself. The slab was cut from the crystal at rev-vdW-DF2's lattice (a = 3.226, c = 7.858 Å), and is 8.4 Å thick, with its lowest 57% of atoms held and Si outermost. In rev-vdW-DF2 it had the lowest surface energy of 19 endings of 9 low-index faces that aren't polar, each in its smallest cell, at chemical potentials midway between those of the film's equilibria with its two neighbouring solids. In rev-vdW-DF2's tests of this slab with Cl, CO and an adatom, a finer k-mesh than the energies' moved an energy of adsorption by up to 0.005 eV (0.3%), a wider cell (where the site was the same) by 0.04 eV (2.4%), and more held layers by 0.09 eV (5.5%), where the percentages are of those energies' mean size. Its outer atoms shift off their symmetric places, in patterns that lie within 0.02 eV a cell of one another. The film is taken to be this form of the crystal, though it may grow in another, or be amorphous.", "method": "Plane-wave PAW DFT in our DFT code. rev-vdW-DF2 made the structures and vibrations, from starts that learned potentials proposed, and r²SCAN+rVV10, optB88-vdW and RPBE are single points on those structures. optB88-vdW is close kin to rev-vdW-DF2, so their agreement shows little, and RPBE has no dispersion, so it binds large fragments too weakly. A star marks what is adsorbed. Each fragment is alone in its cell on a clean face, where a film that grows is crowded and rough. Energies are electronic, with no zero-point energy unless they say so. The slab is W24Si60, with its lowest 48 atoms held, in a cell of 1.24 nm² by 25 Å, with a dipole correction. Its k-mesh is 2×2 shifted for structures and 3×3 for energies, which are extrapolated from a Gaussian smearing of 0.2 eV. Each energy had a search for lower electronic states. rev-vdW-DF2's also tested for a magnet, and the other methods have spin only where it found one. Wavenumbers are with the slab held still, so by the reduced mass the stretch of a bond to one of its atoms is too low, by up to about half where that atom is much the lighter. Reactants and products are each at their lowest found, and apart, from runs that aren't among those timed here. Free molecules and solids were relaxed in rev-vdW-DF2 too, in cells and meshes of their own, and each method has one cutoff for them and the slab. Atoms count as bonded within 1.22 times the sum of their covalent radii plus 0.1 Å, and hollows of different stacking aren't told apart.", "search": "The learned potential PET-MAD began 18 scans and 40 guesses with the bonds half made, and refined the lowest, which it also tried at 24 other places. Another learned potential climbed from 32 copies of the lowest tops. DFT tried 3 of the lowest paths, and a lower one may exist. Moves between sites and conformers are taken to be faster than the step. One calculator jumped between all these structures, which is the likely cause of any warning on its trajectory's energy.", "known_errors": ["Against 15 barriers of small molecules on Ru, Rh, Ir and NiAl, derived from measurements (three are those of functionals that match molecular beams, one of them RPBE), the mean absolute error was 0.41 eV (46% of the mean size) in rev-vdW-DF2, 0.50 (55%) in r²SCAN+rVV10, 0.35 (39%) in optB88-vdW and 0.16 (18%) in RPBE. On average rev-vdW-DF2 put the 7 from the gas 0.56 eV (77%) too low, the 5 splittings on the surface 0.29 eV (31%) too low and the 3 recombinations 0.28 eV (22%) too high. In rev-vdW-DF2, 29 differences between them of over 0.2 eV (0.87 on average) were 58% off, and 86% had the right sign. So rev-vdW-DF2 missed our pass mark (0.2 eV and 25%, with differences under 50% off and 85% right in sign). RPBE met it. Trends between faces are barely tested. No measured case had a halogen, a precursor or a large ligand, or was on Mo or a silicide.", "In all 26 whole reactions that were checked against tabulated enthalpies (of metal halides, carbonyls and RuO₄), all four methods put the way from the gaseous precursor to the film too far uphill, by a mean 1.6 to 1.9 eV a molecule (47% to 57% of the mean size). Their spread doesn't show this error, and how it's shared among the steps is unknown.", "A random 162 steps were searched again on PET-MAD alone, about three times as hard and from another seed. In rev-vdW-DF2 its top was over 0.1 eV lower (about 14% of a typical barrier) in 24, and that much higher in 11. Only 10 of the lower ones were converged saddles that lead to the products, and those were at most 0.5 eV lower.", "As a test of the program alone, VASP made r²SCAN+rVV10 single points on the same structures for 1099 steps of smaller fragments without spin. Its barriers differed from our DFT code's by a mean 0.004 eV (0.6% of their mean size), and by at most 0.03."], "outcome": "The top is a saddle that was converged on DFT's forces, with a negative curvature along its mode. DFT relaxations from its two sides gave the structures before and after it. Those could stop at 0.05 eV/Å, so either may be a shelf and no true minimum.", "top_above_the_reactants_eV": {"rev-vdW-DF2": 1.23, "r²SCAN+rVV10": 1.32, "optB88-vdW": 1.17, "RPBE": 1.38, "range": "0.21 eV, 16% of their mean size (0.15 eV without RPBE)"}, "top_above_the_free_molecule_eV": {"rev-vdW-DF2": -1.77, "r²SCAN+rVV10": -2.15, "optB88-vdW": -1.88, "RPBE": -0.42, "range": "1.73 eV, 111% of their mean size (0.38 eV without RPBE)", "signs": "agree"}, "reaction_energy_eV": {"rev-vdW-DF2": 0.82, "r²SCAN+rVV10": 0.69, "optB88-vdW": 0.87, "RPBE": 1.03, "range": "0.34 eV, 40% of their mean size (0.18 eV without RPBE)", "signs": "agree"}, "rates": {"about": "By transition-state theory, at kT/h over the highest in free energy of the top and the two sides, with no tunnelling, diffusion or count of equivalent paths. Where two fragments meet, a constant is per site, and is to be multiplied by both coverages. The adsorbate's atoms vibrate harmonically on a rigid slab, with imaginary modes and those under 50 cm⁻¹ raised to that, which understates the entropy of what is loosely bound.", "°C": [200, 300, 400], "forward": {"rev-vdW-DF2_zero_point_change_to_the_top_eV": -0.02, "rev-vdW-DF2_prefactor_over_the_top_at_300_°C_per_s": "3.4e+12", "log10_rate_constant_per_s": {"rev-vdW-DF2": [-0.3, 2.0, 3.5], "r²SCAN+rVV10": [-1.3, 1.1, 2.8], "optB88-vdW": [0.3, 2.4, 3.9], "RPBE": [-2.0, 0.6, 2.4], "range": [2.3, 1.8, 1.5], "range_without_RPBE": [1.6, 1.3, 1.1]}}, "backward": {"rev-vdW-DF2_zero_point_change_to_the_top_eV": 0.0, "rev-vdW-DF2_prefactor_over_the_top_at_300_°C_per_s": "3.6e+12", "log10_rate_constant_per_s": {"rev-vdW-DF2": [8.3, 9.1, 9.6], "r²SCAN+rVV10": [5.9, 7.1, 7.9], "optB88-vdW": [9.3, 9.9, 10.3], "RPBE": [8.8, 9.5, 9.9], "range": [3.4, 2.8, 2.4], "range_without_RPBE": [3.4, 2.8, 2.4]}}, "from_the_gas": {"about": "Of an ideal gas that is trapped at every collision, and then either leaves or takes this step, on 15 sites a nm².", "collisions_per_site_and_s_at_10_Pa": [5100.0, 4600.0, 4200.0], "log10_chance_per_collision": {"rev-vdW-DF2": [0.0, 0.0, 0.0], "r²SCAN+rVV10": [0.0, 0.0, 0.0], "optB88-vdW": [0.0, 0.0, 0.0], "RPBE": [-1.7, -2.3, -2.7], "range": [1.7, 2.3, 2.7], "range_without_RPBE": [0.0, 0.0, 0.0]}}}, "in_rev-vdW-DF2": {"apart": {"WO2F2*": "W to 2 Si and 1 W; O to 1 Si (×2)", "WOF2*": "W to 4 Si and 2 W; O to 1 Si and 1 W", "O*": "O to 2 Si"}, "along_the_path": {"before": {"eV_against_the_top_on_the_structures_mesh": -0.11, "parting_W1–O5_Å": 2.35, "bonded": "W to 3 Si and 1 W; O to 1 Si; O to 2 Si"}, "top": {"eV_against_the_top_on_the_structures_mesh": 0.0, "parting_W1–O5_Å": 2.92, "bonded": "W to 4 Si and 1 W; O to 1 Si; O to 2 Si"}, "after": {"eV_against_the_top_on_the_structures_mesh": -0.26, "parting_W1–O5_Å": 3.34, "bonded": "W to 3 Si and 1 W; O to 1 Si; O to 2 Si"}}, "at_the_top": {"bonds_to_the_slab_Å": {"W1–W(s)": [2.51], "W1–Si(s)": [2.63, 2.72, 3.04, 3.16], "O4–Si(s)": [1.68], "O5–Si(s)": [1.69, 1.75]}, "own_bonds_Å": {"W1–F2": 1.87, "W1–F3": 1.9, "W1–O4": 1.97}, "bader_charge_e": -2.46, "bader_charges_e": {"W1": 1.71, "F2": -0.62, "F3": -0.64, "O4": -1.31, "O5": -1.6}, "work_function_eV": {"clean": 4.63, "with_it": 5.01}, "d_band_centre_of_the_bonded_atoms_when_clean_eV": -0.31, "largest_move_of_a_slab_atom_Å": 0.68, "wavenumbers_cm-1": "36i 88 107 111 131 166 193 244 258 479 509 583 597 633 636", "structure_Å": "W1 0.00 0.00 1.34; F2 1.01 -1.37 2.10; F3 -0.85 1.48 2.19; O4 -1.72 -0.90 1.68; O5 2.82 0.09 0.57; W(s) -0.14 -0.08 -1.17; Si(s) -1.00 2.37 -0.50; Si(s) 2.19 -1.07 -0.47; Si(s) 1.90 1.58 0.42; Si(s) -2.04 -1.30 0.09"}}, "notes": ["No barrier was sought between the gas and its adsorbed state."], "doubts": ["Some of these results are doubtful; see the notes after them."], "notes_on_the_results": {"doubts": ["O* moves distant atoms of the slab by up to 0.49 Å, so its energy may include a change of the face itself."]}, "run_times": ["a search for a fragment's poses with the learned potential PET-MAD (89 atoms): 862 s on 16 vCPUs (AMD EPYC).", "a search for a step's saddles with the learned potential PET-MAD (89 atoms): 2,077 s on 16 vCPUs (AMD EPYC).", "rev-vdW-DF2 search for a saddle and its ends in our DFT code, with the learned potential PET-MAD choosing the steps, 2 runs (89 atoms): 619 to 838 s each on 16 vCPUs (AMD EPYC).", "rev-vdW-DF2 relaxation of a slab in our DFT code (84 atoms): 26 s on 16 vCPUs (AMD EPYC).", "rev-vdW-DF2 single point on a slab in our DFT code, with a search for lower electronic states, 3 runs (84 to 89 atoms): 16 to 334 s each on 16 vCPUs (AMD EPYC).", "r²SCAN+rVV10 single point on a slab in our DFT code, with a search for lower electronic states, 2 runs (84 to 89 atoms): 82 to 190 s each on 16 vCPUs (AMD EPYC).", "optB88-vdW single point on a slab in our DFT code, with a search for lower electronic states, 2 runs (84 to 89 atoms): 29 to 52 s each on 16 vCPUs (AMD EPYC).", "RPBE single point on a slab in our DFT code, with a search for lower electronic states, 2 runs (84 to 89 atoms): 19 to 41 s each on 16 vCPUs (AMD EPYC).", "searches for saddles and their ends with a learned potential, and not DFT (89 atoms): 21 s on one shared H100.", "rev-vdW-DF2 force constants of an adsorbate by finite differences in our DFT code (89 atoms): 446 s on 16 vCPUs (AMD EPYC)."]}